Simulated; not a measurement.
{"formula": "Sr2PtAg3Sn4", "space_group": "P-4m2", "property": "Mössbauer parameters", "of": {"nucleus": "119Sn"}, "method": {"name": "r²SCAN", "program": "dft", "known_error": "In our tests its isomer shifts missed 27 measured ones by 0.12 mm/s on average, and its splittings were typically a quarter off, and too large for tin(II)."}, "notes": ["The parameters are for atoms at rest. Velocities are for the γ ray of 23.87 keV. The splitting has the sign of eQVzz, for the excited level's tabulated quadrupole moment Q of −132 mb (Stone, IAEA, INDC(NDS)-0833, 2021). A site's number counts its element's sites in the structure's order.", "The isomer shift is against CaSnO₃ or SnO₂, from the density at the nucleus by a straight line that is fitted to the measured shifts of 27 sites. How well it ranks similar crystals hasn't been tested.", "Spin–orbit coupling is left out, which can move the gradients at and beside Pt and Sn. In our tests it moved some heavy elements' by next to nothing, and Bi's in Bi₂Se₃ by over half."], "values": {"sites": {"Sn1": {"isomer_shift_mm_per_s": 2.23, "quadrupole_splitting_mm_per_s": 1.19, "Vzz_1e21_V_per_m2": -14.4, "asymmetry": 0, "Vzz_axis": "along c"}, "Sn2": {"isomer_shift_mm_per_s": 2.23, "quadrupole_splitting_mm_per_s": 1.18, "Vzz_1e21_V_per_m2": -14.3, "asymmetry": 0, "Vzz_axis": "along c"}, "Sn3": {"isomer_shift_mm_per_s": 1.78, "quadrupole_splitting_mm_per_s": 0.18, "Vzz_1e21_V_per_m2": -1.99, "asymmetry": 0.74, "Vzz_axis": "at right angles to c"}}, "mean_isomer_shift_mm_per_s": 2.0}, "structure": {"cell": {"a": 4.7, "c": 11.307}, "sites": [["Sr", "2g", 0, 0.5, 0.2376], ["Pt", "1a", 0, 0, 0], ["Ag", "1b", 0.5, 0.5, 0], ["Ag", "2g", 0, 0.5, 0.641], ["Sn", "1c", 0.5, 0.5, 0.5], ["Sn", "1d", 0, 0, 0.5], ["Sn", "2g", 0, 0.5, 0.8805]], "relaxed_in": "r²SCAN", "starting_structure": "a calculated one from the Alexandria database"}, "ground_state": {"method": "r²SCAN", "program": "dft", "energy_above_hull_meV_per_atom": 56, "magnetic_order": "none"}, "notes_on_the_results": {"notes": ["At Sn3, a coarser mesh of k-points changes the quadrupole splitting by 0.01 mm/s.", "By Löwdin's projections, Sn1's valence shell holds 1.54 s and 2.89 p electrons, of which the p orbital along the axis of Vzz holds 1.14 electrons, and the two across it 0.87 each on average; Sn2's valence shell holds 1.54 s and 2.89 p electrons, of which the p orbital along the axis of Vzz holds 1.14 electrons, and the two across it 0.87 each on average; Sn3's valence shell holds 1.42 s and 3.07 p electrons, of which the p orbital along the axis of Vzz holds 1.01 electrons, and the two across it 1.03 each on average. These counts move charge from anions to cations, so they compare only between sites with like neighbours, and to about 0.03 electron. In our tests such counts followed large changes of a gradient, but not always those of about 10%. In a few test crystals an s electron was worth about +3.6 mm/s of shift, and a p electron −0.4."]}, "run_times": {"this_property": ["r²SCAN single point with electric field gradients, 2 runs (10 atoms): 22 s (768 k-points) and 34 s (1,620 k-points) on 16 vCPUs (AMD EPYC).", "r²SCAN single point (10 atoms, 384 k-points): 53 s on 4 vCPUs (AMD EPYC).", "Together these used 18 vCPU-minutes."]}}